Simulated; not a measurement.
{"formula": "Ba2FeTeO6", "space_group": "I4/mmm", "property": "Bader charges", "method": {"name": "r²SCAN+U (U = 2.5 eV on Fe), with Bader's analysis of the density", "program": "our DFT code", "known_error": "In our tests on over 100 crystals, our DFT code's and VASP's mean charges of an element differed by 0.01 e in the median, and by about 0.3 e at most, in perchlorates, where our DFT code's match a calculation with all the electrons."}, "notes": ["A Bader charge is not an oxidation state: in a salt it's usually smaller, and in an alloy it also counts how the atoms share the space.", "Our own script averages the atoms' charges, and gives any maximum of the density on a bond between two like atoms of a non-metal or metalloid to those atoms.", "The values leave out spin–orbit coupling.", "The remaining notes are on the crystal's structure and ground state.", "In our tests on oxides, the gap in r²SCAN with a U missed measured ones by 0.5 eV on average, and was about as often too wide as too narrow.", "r²SCAN+U can choose the wrong magnetic order, or give one to a crystal that really has none.", "With a U, an order of the d orbitals can distort a crystal far more than it really does."], "structure": {"cell": {"a": 5.874, "c": 7.984}, "sites": [["Ba", "4d", 0, 0.5, 0.25], ["Fe", "2a", 0, 0, 0], ["Te", "2b", 0, 0, 0.5], ["O", "4e", 0, 0, 0.2553], ["O", "8h", 0.2675, 0.2675, 0]], "relaxed_in": "r²SCAN+U (U = 2.5 eV on Fe)", "starting_structure": "a calculated one from the Open Quantum Materials Database"}, "values": {"mean_charges_e": {"Ba": 1.6, "Fe": 1.52, "Te": 3.37, "O": -1.35}, "mean_basin_volumes_Å3": {"Ba": 21.5, "Fe": 9.5, "Te": 8.4, "O": 12.8}}, "ground_state": {"method": "r²SCAN+U", "program": "our DFT code", "energy_above_hull_meV_per_atom": 16, "magnetic_order": "antiferromagnetic"}, "notes_on_the_results": {"notes": ["The remaining notes are on the crystal's structure and ground state.", "The crystal's relaxation began in space group Fm-3m with 10 atoms in the primitive cell, and didn't keep that symmetry."]}, "run_times": {"this_property": ["Our DFT code, r²SCAN+U single point with Bader charges (20 atoms, 150 k-points, spin-polarised): 24 s on 16 vCPUs (Intel Xeon)."]}}